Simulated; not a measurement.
{"formula": "AlTaO4", "space_group": "Pbcn", "property": "thermal expansion", "method": {"name": "the quasi-harmonic approximation to first order (Grüneisen's relation), by finite displacements in r²SCAN", "program": "The DFT code for the forces and stresses, with our own scripts for the phonons and their sums", "known_error": "In our test of r²SCAN on 31 insulators without moments, mostly simple and all bonded in three dimensions, the mean coefficient near 300 K was typically 9% from the measured one, and nine in ten were within 20%, while the seven whose axes were compared, all uniaxial, were typically 1 × 10⁻⁶/K off along an axis and 4 at worst, which a crystal that expands more may exceed."}, "notes": ["The phonons are frozen waves at 4 special wavevectors, in supercells of up to 48 atoms, with the crystal pulled and pushed by up to 0.8%.", "The modes and the stiffness are kept as at 0 K, so above 300 K a real crystal's coefficient usually rises further than these do.", "The full quasi-harmonic approximation, which lets the crystal soften as it swells and here, as a simplification, takes each frequency as a straight line in the strain, tends to overshoot in insulators.", "The listed modes are at the volume of 0 K, and their Grüneisen parameters are for pressure from all sides. A single mode's is less sure than a group's, above all at a low frequency.", "Left out are defects, melting and other changes of phase, and any anharmonicity beyond the modes' shift with strain.", "A mean coefficient is over the directions, and at one temperature unless a range is named. The bulk moduli are Reuss's bound. Those at 0 and 300 K are the static lattice's at those temperatures' volumes, so they have only the softening that comes from swelling. The modes are grouped by frequency, and their Grüneisen parameters are weighted by heat capacity. Those, the thermal pressures and any compliances are at the volume of 0 K with zero-point motion, and the mean coefficient is the thermal pressure over three times the modulus there.", "Wavevectors q are in the reciprocal axes of the conventional cell.", "The values leave out spin–orbit coupling.", "The remaining notes are on the crystal's structure and ground state.", "In a wide-gap oxide of Ti, V, Nb, Ta, Mo or W, the gap in r²SCAN is typically 0 to 15% below the measured edge of absorption, by our tests."], "values": {"mean_linear_expansion_at_300_K_1e-6_per_K": 4.5, "expansion_by_axis_at_300_K_1e-6_per_K": {"a": 4.5, "b": 4.3, "c": 4.8}, "thermal_pressure_by_axis_at_300_K_MPa_per_K": {"a": 3.5, "b": 3.4, "c": 3.5}, "compliances_at_0_K_per_TPa": {"S11": 3.45, "S22": 2.98, "S33": 3.18, "S12": -0.99, "S13": -1.17, "S23": -0.7}, "mean_linear_expansion_by_temperature_1e-6_per_K": {"100 K": 1.1, "200 K": 3.1, "300 K": 4.5, "400 K": 5.3, "500 K": 5.8, "700 K": 6.3, "1000 K": 6.6, "1300 K": 6.7}, "mean_linear_expansion_from_300_to_1000_K_1e-6_per_K": 6.0, "fully_quasi_harmonic_expansion_at_300_K_1e-6_per_K": 4.6, "mean_gruneisen_parameter_at_300_K": 1.21, "mean_frequency_by_third_of_the_modes_cm-1": {"lowest": 213, "middle": 426, "highest": 646}, "gruneisen_parameter_by_third_of_the_modes": {"lowest": 0.8, "middle": 1.4, "highest": 1.7}, "part_of_mean_expansion_by_third_of_the_modes_1e-6_per_K": {"lowest": 1.2, "middle": 1.8, "highest": 1.4}, "thermal_pressure_at_300_K_MPa_per_K": 3.5, "zero_point_swelling_percent_of_volume": 0.69, "volume_at_300_K_Å3_per_atom": 10.1, "density_at_300_K_g_per_cm3": 7.45, "static_bulk_modulus_GPa": 262, "bulk_modulus_at_0_K_GPa": 256, "bulk_modulus_at_300_K_GPa": 255, "heat_capacity_at_constant_pressure_at_300_K_J_per_K_mol_atoms": 17.6, "specific_heat_at_300_K_J_per_g_K": 0.388, "calculated_wavevectors": [{"at": "q = (0, 1/2, 0)", "percent_of_zone": 25.0, "modes_as_cm-1_and_gruneisen_parameter": [[49, 1.2], [49, 1.2], [73, 0.6], [73, 0.6], [106, 1.4], [106, 1.4], [135, 2.4], [135, 2.4], [163, 1.1], [163, 1.1], [168, 0.8], [168, 0.8], [197, 2.63], [197, 2.63], [236, 1.59], [236, 1.59], [280, -0.46], [280, -0.46], [293, 0.07], [293, 0.07], [335, 1.06], [335, 1.06], [336, 0.5], [336, 0.5], [350, 1.06], [350, 1.06], [377, 0.93], [377, 0.93], [385, 0.61], [385, 0.61], [408, 1.85], [408, 1.85], [417, 1.48], [417, 1.48], [430, 1.91], [430, 1.91], [443, 1.94], [443, 1.94], [443, 1.4], [443, 1.4], [463, 1.42], [463, 1.42], [474, 0.48], [474, 0.48], [488, 2.01], [488, 2.01], [490, 0.52], [490, 0.52], [528, 2.17], [528, 2.17], [532, 1.71], [532, 1.71], [538, 1.93], [538, 1.93], [545, 1.74], [545, 1.74], [578, 2.06], [578, 2.06], [607, 1.61], [607, 1.61], [610, 2.06], [610, 2.06], [632, 1.55], [632, 1.55], [737, 1.66], [737, 1.66], [792, 1.29], [792, 1.29], [843, 1.25], [843, 1.25], [861, 1.26], [861, 1.26]]}, {"at": "q = (0, 1/2, 1/2)", "percent_of_zone": 25.0, "modes_as_cm-1_and_gruneisen_parameter": [[108, 1.5], [108, 1.5], [108, 1.5], [108, 1.5], [151, 0.9], [151, 0.9], [151, 0.9], [151, 0.9], [174, 0.8], [174, 0.8], [174, 0.8], [174, 0.8], [248, -0.45], [248, -0.45], [248, -0.45], [248, -0.45], [306, 1.1], [306, 1.1], [306, 1.1], [306, 1.1], [315, 0.45], [315, 0.45], [315, 0.45], [315, 0.45], [369, 1.21], [369, 1.21], [369, 1.21], [369, 1.21], [403, 1.22], [403, 1.22], [403, 1.22], [403, 1.22], [410, 1.2], [410, 1.2], [410, 1.2], [410, 1.2], [443, 1.2], [443, 1.2], [443, 1.2], [443, 1.2], [460, 1.67], [460, 1.67], [460, 1.67], [460, 1.67], [490, 1.75], [490, 1.75], [490, 1.75], [490, 1.75], [517, 1.67], [517, 1.67], [517, 1.67], [517, 1.67], [556, 2.03], [556, 2.03], [556, 2.03], [556, 2.03], [580, 1.98], [580, 1.98], [580, 1.98], [580, 1.98], [614, 1.68], [614, 1.68], [614, 1.68], [614, 1.68], [784, 1.29], [784, 1.29], [784, 1.29], [784, 1.29], [838, 1.37], [838, 1.37], [838, 1.37], [838, 1.37]]}, {"at": "q = (1/2, 1/2, 0)", "percent_of_zone": 25.0, "modes_as_cm-1_and_gruneisen_parameter": [[104, 0.5], [104, 0.5], [115, 1.7], [115, 1.7], [144, 0.6], [144, 0.6], [151, 0.6], [151, 0.6], [157, 0.8], [157, 0.8], [207, 1.1], [207, 1.1], [224, 0.56], [224, 0.56], [275, -0.36], [275, -0.36], [293, 0.2], [293, 0.2], [304, 0.29], [304, 0.29], [316, 1.11], [316, 1.11], [327, -0.17], [327, -0.17], [345, 0.5], [345, 0.5], [351, 2.26], [351, 2.26], [386, 0.85], [386, 0.85], [388, 1.32], [388, 1.32], [393, 1.61], [393, 1.61], [428, 1.15], [428, 1.15], [443, 1.75], [443, 1.75], [454, 1.95], [454, 1.95], [460, 1.3], [460, 1.3], [477, 2.19], [477, 2.19], [504, 1.17], [504, 1.17], [512, 1.78], [512, 1.78], [526, 1.7], [526, 1.7], [528, 1.99], [528, 1.99], [543, 1.75], [543, 1.75], [566, 1.92], [566, 1.92], [582, 1.36], [582, 1.36], [582, 1.71], [582, 1.71], [600, 1.82], [600, 1.82], [648, 1.75], [648, 1.75], [656, 1.53], [656, 1.53], [822, 1.37], [822, 1.37], [835, 1.32], [835, 1.32], [860, 1.36], [860, 1.36]]}, {"at": "q = (1/2, 1/2, 1/2)", "percent_of_zone": 25.0, "modes_as_cm-1_and_gruneisen_parameter": [[89, 1.4], [89, 1.4], [89, 1.4], [89, 1.4], [149, 0.6], [149, 0.6], [149, 0.6], [149, 0.6], [174, 0.63], [174, 0.63], [174, 0.63], [174, 0.63], [258, 0.37], [258, 0.37], [258, 0.37], [258, 0.37], [317, 0.79], [317, 0.79], [317, 0.79], [317, 0.79], [329, -0.04], [329, -0.04], [329, -0.04], [329, -0.04], [356, 0.21], [356, 0.21], [356, 0.21], [356, 0.21], [380, 2.14], [380, 2.14], [380, 2.14], [380, 2.14], [398, 2.27], [398, 2.27], [398, 2.27], [398, 2.27], [426, 1.77], [426, 1.77], [426, 1.77], [426, 1.77], [450, 1.94], [450, 1.94], [450, 1.94], [450, 1.94], [486, 1.9], [486, 1.9], [486, 1.9], [486, 1.9], [510, 1.61], [510, 1.61], [510, 1.61], [510, 1.61], [544, 1.64], [544, 1.64], [544, 1.64], [544, 1.64], [567, 1.2], [567, 1.2], [567, 1.2], [567, 1.2], [626, 2.06], [626, 2.06], [626, 2.06], [626, 2.06], [752, 1.38], [752, 1.38], [752, 1.38], [752, 1.38], [845, 1.33], [845, 1.33], [845, 1.33], [845, 1.33]]}]}, "measured": ["Measured: density 7.47 g/cm³ (alumotantite).", "Measured on TaAlO4 (C2/m): heat capacity 97.08 J/(mol K) (polycrystal, 273 K, DSC).", "Measured: volume 10.06 Å³/atom (diffraction)."], "structure": {"cell": {"a": 4.473, "b": 11.286, "c": 4.759}, "sites": [["Al", "4c", 0, 0.0651, 0.25], ["Ta", "4c", 0, 0.3319, 0.25], ["O", "8d", 0.2261, 0.1873, 0.081], ["O", "8d", 0.2329, 0.0573, 0.5771]], "relaxed_in": "r²SCAN", "starting_structure": "a measured one from the Crystallography Open Database"}, "ground_state": {"method": "r²SCAN", "program": "dft", "energy_above_hull_meV_per_atom": 0, "magnetic_order": "none"}, "notes_on_the_results": {"notes": ["As a check, a set that samples the zone more coarsely (one special wavevector, in a supercell of 48 atoms) gives a mean coefficient of 4.4 × 10⁻⁶/K and a mean Grüneisen parameter of 1.17. Along an axis the two sets' coefficients differ by up to 0.5 × 10⁻⁶/K. Both sets were chosen by the learned potentials PET-OMAD and PET-MAD, which give 4.5 and 4.6 × 10⁻⁶/K for the mean coefficient, on structures that the potentials relaxed and DFT didn't.", "In the coarser set of wavevectors, the Grüneisen parameters of the groups of modes differ by up to 0.09, and their mean frequencies by up to 2%.", "Modes with a negative Grüneisen parameter cancel 1% of what the rest adds to the mean coefficient. In the coarser set that share is 3%.", "In DFT the crystal has no imaginary mode at the wavevectors that were calculated for these numbers, near the volume that zero-point motion gives it. It is stable throughout the zone in the learned potentials PET-OMAD, PET-MAD and PET-OMat, on structures that the potentials relaxed and DFT didn't.", "A separate calculation of its harmonic spectrum, by frozen waves, found no imaginary mode at its own wavevectors."]}, "run_times": {"this_property": ["The learned potential PET-OMAD, relaxation, and quasi-harmonic phonons in supercells (24-atom unit cell): 7.7 min on 4 vCPUs (AMD EPYC).", "The learned potential PET-MAD, relaxation, and quasi-harmonic phonons in supercells (24-atom unit cell): 9.8 min on 4 vCPUs (AMD EPYC).", "The learned potential PET-OMat, relaxation, and quasi-harmonic phonons in supercells (24-atom unit cell): 7.8 min on 4 vCPUs (AMD EPYC).", "r²SCAN single point, 32 runs (24 atoms, 100 k-points): 16 to 26 s each on 4 vCPUs, summing to 9.5 min.", "r²SCAN single point, 276 runs (48 atoms): from 12 s to 32 s (both of those: 24 k-points) on 16 vCPUs, summing to 87 min.", "Together these used 26 vCPU-hours."]}}